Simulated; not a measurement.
{"formula": "AuCrO4", "space_group": "P2_1/m", "property": "refractive index and optical absorption", "method": {"name": "r²SCAN+U by independent particles, moved to HSE06's gap, without excitons, local fields, phonons or spin–orbit coupling", "program": "dft", "known_error": "We have no test on magnets, and in our tests on 54 other crystals with direct gaps over 1.2 eV, it missed the refractive index measured below the gap by 3% on average."}, "notes": ["The onsets share the error of HSE06's gap. We have no test on such magnets, and in our tests on 44 magnetic insulators of 3d metals HSE06 missed the measured gap by 0.7 eV on average.", "The remaining notes are on the crystal's structure and ground state.", "r²SCAN+U can choose the wrong magnetic order, or give one to a crystal that really has none."], "caution": "Some of these results are doubtful; see the notes after them.", "structure": {"cell": {"a": 4.864, "b": 7.319, "c": 5.204, "beta": 109.3}, "sites": [["Au", "2a", 0, 0, 0], ["Cr", "2e", 0.4028, 0.25, 0.6985], ["O", "2e", 0.364, 0.25, 0.3827], ["O", "2e", 0.7768, 0.25, 0.8964], ["O", "4f", 0.2561, 0.0619, 0.7706]], "relaxed_in": "r²SCAN+U (U = 1 eV on Cr)", "starting_structure": "a calculated one from the Alexandria database"}, "values": {"refractive_index_at_long_wavelengths": 3.88, "electronic_permittivity": 18.3, "refractive_index_at_589_nm": 2.06, "refractive_index_at_589_nm_by_polarisation": {"along b": 0.29, "at 45° from a": 2.58, "at 26° from c": 3.29}, "birefringence_at_long_wavelengths": 4.035, "birefringence_at_589_nm": 2.996, "abbe_number": null, "onset_of_direct_absorption_at_1_per_μm_eV": 1.13, "onset_above_band_gap_eV": 0.02, "onset_of_direct_absorption_at_10_per_μm_eV": 1.13, "direct_absorption_at_589_nm_per_μm": 19, "efficiency_of_an_ideal_solar_cell_0.5_μm_thick_by_direct_absorption_percent": 32.6}, "ground_state": {"method": "r²SCAN+U", "program": "dft", "energy_above_hull_meV_per_atom": 86, "magnetic_order": "antiferromagnetic"}, "notes_on_the_results": {"notes": ["Every transition is moved up by 0.92 eV, which makes the least direct gap 1.13 eV, as in HSE06. The band gap in HSE06 is 1.11 eV, and without phonons nothing is absorbed between the two.", "The transition across r²SCAN+U's least direct gap is weak: its Kane energy 2|p|²/m is 0.56 eV, as a mean over polarisations. Several states lie at each end, and the Kane energy is summed over those at one end. The first transition at that point whose mean Kane energy is 1 eV or more lies 2.89 eV higher. But absorption is strong just above that gap, so the transition across the least direct gap doesn't describe the edge.", "Some polarisation reaches 1 per μm at 1.13 eV, and at 2.08 eV all of them do, a spread of 0.95 eV. The first polarisation lies along b and the last at 6° from c, 90° apart.", "Up to 8 eV, the mean ε₂, smoothed by 0.1 eV, has peaks of 75 at 1.2 eV, 5.4 at 2.7 eV, 6.3 at 4.0 eV and 6.3 at 6.0 eV.", "Light of 589 nm lies above the direct gap, so the index there is the real part of a complex one, which we haven't tested and which can change fast with the wavelength. The mean index rises by 0.4992 from 656 to 486 nm, for an Abbe number of 2.1, which doesn't count, since the crystal absorbs at or near those wavelengths.", "The mean indices, the absorption, its onsets and the efficiency are from n and k averaged over the three principal polarisations, whose permittivities are the eigenvalues of the complex tensor. The electronic permittivity is the mean of those eigenvalues in the static limit, and so needn't be the mean index squared. At 589 nm the three polarisations have indices of 0.29, 2.58 and 3.29, and coefficients 4πk/λ of 52, 5.1 and 1.4 per μm. The onsets that are given for single polarisations are for linear ones, which needn't be these. Where the polarisations differ much, a real film or powder can be far from their mean, depending on its grains' size and orientation. For the first polarisation, ε₁ is negative, and a flat face would reflect 84% of the light, so the coefficient says how fast light dies away inside the crystal, and not how much of a beam is absorbed. Strong transitions at lower photon energies push at least one polarisation's ε₁ near or below zero there. Local fields and those transitions' lifetimes would move and weaken that resonance, so the values at this wavelength are only rough.", "Sunlight (AM1.5G) offers 44.0 mA/cm² above the band gap of 1.11 eV, of which a film 500 nm thick on a mirror, with no reflection at its front, absorbs 43.4. With only the radiative loss of a perfect absorber with that gap, a film's efficiency would be 32.6%. That is as uncertain as the absorption near the edge.", "The shift exceeds the gap that it corrects, so the strength of the absorption near the edge is uncertain. Where that absorption is strong, the index is uncertain too, even at long wavelengths. In a magnet one shift for all transitions is crude, and those within an ion's own shell, which colour many such crystals, are missing. Local fields would lower the index and the absorption most for light polarised perpendicular to its layers. In our tests on four layered semiconductors, that index less the one within the layers was 0.2 to 0.6 too high, so a large birefringence may be half the real one, and a small one many times too small or of the wrong sign. If p, d or f levels of Au form a band edge, spin–orbit coupling mixes them, which can brighten a weak or forbidden transition, though not one that parity forbids, and can shrink the spread between polarisations.", "The remaining notes are on the crystal's structure and ground state.", "The crystal's relaxation began in space group Cmcm with 12 atoms in the primitive cell, and didn't keep that symmetry.", "Where a spin is spread over several atoms, as here, the gap in r²SCAN+U was mostly from a tenth to nearly all of HSE06's in our tests."]}, "run_times": {"this_property": ["HSE06 single point with band energies (24 atoms, 24 k-points, bands at 4 k-points, spin-polarised): 2.1 min on 16 vCPUs (AMD EPYC).", "r²SCAN+U single point with independent-particle optics (24 atoms, 300 k-points, 150-point k-mesh for the optics, 208 bands, k·p interpolation between the k-points, spin-polarised): 2.5 min on 16 vCPUs (AMD EPYC).", "r²SCAN+U single point with independent-particle optics (24 atoms, 300 k-points, 1 k-point for the optics, 48 empty bands, spin-polarised): 57 s on 16 vCPUs (AMD EPYC).", "Together these used 89 vCPU-minutes."]}}